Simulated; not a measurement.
{"formula": "Ta3W(PO4)6", "space_group": "R3", "property": "electronic permittivity and Born charges", "method": {"name": "HSE06 perturbation theory, with the ions held, on the structure from r²SCAN+U (U = 3 eV on W), in its magnetic order", "program": "dft", "known_error": "In our tests of HSE06 on 15 magnetic insulators, beside four in which it gave no value or didn't finish, the electronic permittivity was typically 6% from the measured one, and no crystal's mean error was much over 10%, except in two compounds of Eu, whose values were 20 and 51% too high, but no tested crystal had a moment on a 4d or 5d metal."}, "notes": ["The indices and the reflectance, at normal incidence, hold well below the gap and above the vibrations, and the polarisability is by Clausius and Mossotti's relation. A single permittivity is a mean over directions, and the single index and the reflectance follow from the mean electronic permittivity. The principal indices are listed lowest first, and the birefringence is their spread.", "Tensors have x along a and y in the plane of a and b, and a Born tensor is that of the atom at its site's listed position, with a row for each direction of the field. An element's sites are numbered in the structure's order.", "The structure's stability wasn't tested in HSE06.", "The values leave out spin–orbit coupling.", "The remaining notes are on the crystal's structure and ground state.", "The gap in r²SCAN+U may be too narrow, but a U on Mo or W can also open a gap in a crystal that is really a metal.", "The magnetic orders were compared without spin–orbit coupling, which is strong on W, and can change which is lowest.", "r²SCAN+U can choose the wrong magnetic order, or give one to a crystal that really has none."], "caution": "The crystal's structure or ground state is in some doubt; see the notes after the results.", "values": {"electronic_permittivity": 3.16, "refractive_index": 1.78, "principal_refractive_indices": [1.763, 1.785, 1.785], "birefringence": 0.022, "reflectance_below_the_gap": 0.078, "electronic_polarisability_Å3_per_formula_unit": 48.6, "electronic_permittivity_tensor": [[3.19, 0, 0], [0, 3.19, 0], [0, 0, 3.11]], "born_charges_e": [{"site": "Ta1", "mean": 6.92, "tensor": [[6.94, 0.57, 0], [-0.57, 6.94, 0], [0, 0, 6.87]]}, {"site": "Ta2", "mean": 6.87, "tensor": [[6.97, 0.35, 0], [-0.35, 6.97, 0], [0, 0, 6.66]]}, {"site": "Ta3", "mean": 7.01, "tensor": [[7.02, 0.14, 0], [-0.14, 7.02, 0], [0, 0, 6.98]]}, {"site": "W", "mean": 3.3, "tensor": [[3.37, 0.02, 0], [-0.02, 3.37, 0], [0, 0, 3.15]]}, {"site": "P1", "mean": 4.53, "tensor": [[4.69, -0.82, 0.36], [-0.27, 4.53, 0.09], [1.4, 0.28, 4.38]]}, {"site": "P2", "mean": 4.55, "tensor": [[4.68, -0.15, -0.75], [0.53, 4.83, -0.03], [-1.24, 0.62, 4.14]]}, {"site": "O1", "mean": -2.34, "tensor": [[-1.57, 1.09, 0.61], [1.11, -3.73, -1.21], [0.83, -1.52, -1.73]]}, {"site": "O2", "mean": -2.19, "tensor": [[-1.58, 0.86, 0.85], [0.78, -2.43, -1.53], [0.6, -1.3, -2.55]]}, {"site": "O3", "mean": -2.19, "tensor": [[-1.64, 0.85, -0.92], [0.77, -2.31, 1.29], [-0.91, 1.28, -2.64]]}, {"site": "O4", "mean": -1.74, "tensor": [[-1.68, 1.01, -0.37], [0.79, -2.18, 0.52], [-0.56, 1.04, -1.35]]}, {"site": "O5", "mean": -1.66, "tensor": [[-1.34, -0.31, -0.42], [-0.58, -1.76, -0.89], [-0.41, -0.66, -1.87]]}, {"site": "O6", "mean": -2.2, "tensor": [[-2.91, -0.1, -1.67], [-0.19, -1.06, -0.06], [-1.45, 0.14, -2.62]]}, {"site": "O7", "mean": -2.39, "tensor": [[-1.51, -1.06, -0.53], [-1.08, -3.87, -1.3], [-0.75, -1.64, -1.8]]}, {"site": "O8", "mean": -2.41, "tensor": [[-4.2, 0.46, -1.43], [0.67, -1.17, 0.24], [-1.77, 0.11, -1.86]]}]}, "structure": {"cell": {"a": 8.679, "c": 22.36}, "sites": [["Ta", "3a", 0, 0, 0], ["Ta", "3a", 0, 0, 0.2151], ["Ta", "3a", 0, 0, 0.4986], ["W", "3a", 0, 0, 0.7143], ["P", "9b", 0.0048, 0.7208, 0.1067], ["P", "9b", 0.0508, 0.3823, 0.2747], ["O", "9b", -0.004, 0.1867, 0.2622], ["O", "9b", 0.0213, 0.1949, 0.5513], ["O", "9b", 0.0509, 0.847, 0.0526], ["O", "9b", 0.0583, 0.8369, 0.7679], ["O", "9b", 0.1715, 0.444, 0.3277], ["O", "9b", 0.1494, 0.6604, 0.8299], ["O", "9b", 0.1762, 0.4576, 0.6185], ["O", "9b", 0.1611, 0.685, 0.1147]], "relaxed_in": "r²SCAN+U (U = 3 eV on W)", "starting_structure": "a guess, made by putting other elements into a known structure and scaling its cell"}, "ground_state": {"method": "r²SCAN+U", "program": "dft", "energy_above_hull_meV_per_atom": 0, "magnetic_order": "ferromagnetic", "kind_of_order_is_decided_in_this_method": false}, "notes_on_the_results": {"notes": ["The remaining notes are on the crystal's structure and ground state.", "The magnetic order is undecided, since the lowest states are too close to rank with confidence. The spins lie 8.7 Å or more apart and hardly couple, so they would be paramagnetic at all but the lowest temperatures."]}, "run_times": {"this_property": ["HSE06 single point (34 atoms, 2×2×2 k-mesh, spin-polarised): 34 s on 16 vCPUs (Intel Xeon).", "HSE06 DFPT permittivity and Born charges with their ground state (34 atoms, 2×2×2 k-mesh, further k-points of its own for the field's response, spin-polarised): 11 min on 32 vCPUs (Intel Xeon).", "Together these used 6.0 vCPU-hours."]}}